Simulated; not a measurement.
{"defect": "interstitial H", "place": "7.2 Å into the Ge from interface 2, Ge(001) under SiO₂", "stack": "SiO₂ on Ge(001)", "series": ["interstitial H in a stack of SiO₂ on Ge(001), by its depth at interface 2, Ge(001) under SiO₂"], "model": "The clean cell has 201 atoms and is 11.4 × 11.4 Å in the plane. It repeats 17 Å of Ge and 12 Å of amorphous SiO₂, with no vacuum. In the plane the Ge has r²SCAN's lattice constant (a = 5.677 Å). The film is one small, fully bonded network of about 2.2 g/cm³, which stands in for the glass. The channel's atoms with one, two and three bonds to O number 2, 5 and 0 at interface 1, and 2, 6 and 0 at interface 2. The cell is one of 48 networks that were annealed by switching bonds under a model of springs, with four H atoms on chosen sorts of site. The learned potential PET-MAD relaxed the lowest, and r²SCAN chose among eight for a low energy, a clean gap, a small field in the channel and a usual density. The cell was aged until 47 anneals and pushes with PET-MAD proposed nothing that r²SCAN put 0.01 eV lower. r²SCAN then relaxed its atoms and its period. A real interface has many local structures, and this is only one.", "method": "Plane-wave PAW DFT in our DFT code, with waves that fade out about a cutoff of 510 eV and end at 561, the one k-point (¼, ¼, ¼) and 0.01 eV of Gaussian smearing. The meta-GGA r²SCAN and the screened hybrid HSE06 each relaxed all the atoms, at a fixed lattice. The learned potential PET-MAD, which knows no charge, relaxed 64 starts near this site and proposed 32 forms. Rough neutral single points, and then the relaxed states' orbitals, suggested which charges could be stable with the Fermi level between about -0.2 and 1.2 eV on HSE06's scale below. No charge past ±4 was tried, nor past ±2 in a cell that differs from the clean one only by an O atom or an added H. r²SCAN relaxed the likeliest forms, and some that were built by rule, with the charge +1, 0 or −1. In each charge that it held, it also relaxed any new form among the lowest two that another learned potential found from those forms and 32 or more distortions. That search had two rounds, whose starts and forms are counted together, repeats included. The second had more and other distortions, and handed up to twice as many forms to r²SCAN. HSE06 relaxed the lowest of them and further starts, with the charge +1, 0 or −1. Each charge's lowest state was then solved again, in every functional, with a free spin and a search for lower electronic states. A charge counts only if it stays at the defect. Its periodic images are removed by this study's own solution of Komsa and Pasquarello's model, with a Gaussian charge and a fitted dipole between layers of calculated permittivity, lined up at the far atoms. As a check, HSE06 relaxed each state again in a cell of twice the area, without that search. A layer's band edges are calculated apart, in the same functional on a k-mesh, and lined up by the potential at its inner atoms. They are the bulk material's, and lack a thin layer's confinement, though a monolayer's are those of the lone sheet. A crystal's have r²SCAN's shift from spin–orbit coupling, which nothing else has, and a glass's lie in the tails of its bands. No energy has vibrations or temperature.", "known_errors": "Against 10 measured levels of dangling bonds at Si and SiC under SiO₂, HSE06 was 0.58 eV off on average (28% of the gap). That failed our check, as it did no better between like cases than predicting no change. On Si its +1/0 levels were on average 0.31 eV too low (28%), and its 0/−1 levels 0.13 eV too high (12%). On SiC those of a C adatom over a second-layer C, which may not be the measured centre, were 2.01 eV too high (62%). Against 46 measured levels of main-group defects in bulk crystals, placed in the middle of such stacks' channels, HSE06 gave a value for 43, and was 0.13 eV off on average (7% of the gap). That missed our marks, but beat predicting no change between like cases. Against 24 measured levels of transition metals placed likewise, HSE06 was 0.18 eV off on average (13% of the gap). That passed our check. Against 9 measured levels in insulators, which are less surely assigned, HSE06 gave a value for 7, and was 0.54 eV off on average (8% of the insulator's calculated gap), mostly too low. That missed our marks, but beat predicting no change between like cases. Against 36 measured valence offsets at insulators, HSE06 was 0.73 eV off on average (36% of their size), mostly too low. That missed our marks, but beat predicting no change between like cases. HSE06's isotropic hyperfine couplings were a median of 22% from 9 measured ones. That missed our marks, but beat predicting no change between like cases. A 4×4 k-mesh moved r²SCAN's formation energies of seven defects by up to 0.03 eV (about 1%) in a stack on Si that is 12 Å wide, and a Si vacancy's by 0.18 eV (about 5%) in one of 11 Å. The search for forms had one round unless the method says two, and it can miss a lower one, above all in a glass. After one round, a harder search put some charge over 0.1 eV lower in r²SCAN in 18 of 70 random defects, by 0.55 eV on average (19% of those formation energies) and up to 1.3. After two, a third round did so in 8 of 50 others, by 0.47 eV on average (23% of those formation energies) and up to 1.0. A state with fewer than two unpaired electrons had our DFT code's light search for lower electronic states, and its standard one lowered none of 180 such states. In 139 defects, VASP's r²SCAN levels on the same structures differed by 0.02 eV on average (0.8% of the first layer's HSE06 gap).", "conventions": "Edges, levels and orbitals count from each functional's own valence edge of Ge, where that layer comes nearest to the defect. A formation energy has the Fermi level there, and exchanges atoms with H₂ molecules. Atoms keep their numbers in the clean stack. The near atoms' places count from the defect's centre, with z across the layers. Each is at its periodic image nearest that, so a bond may cross the cell's edge. An IAO charge is an atom's charge in our DFT code's intrinsic atomic orbitals. A distortion includes any shift of whole layers against each other, which so small a cell can exaggerate.", "band_edges_eV": {"HSE06": {"Ge": {"valence": 0.0, "conduction": 0.67}, "amorphous SiO₂": {"valence": -3.75, "conduction": 3.73}}, "HISS": {"Ge": {"valence": 0.0, "conduction": 0.93}, "amorphous SiO₂": {"valence": -4.25, "conduction": 4.29}}, "TASK": {"Ge": {"valence": 0.0, "conduction": 0.73}, "amorphous SiO₂": {"valence": -3.39, "conduction": 5.11}}, "r²SCAN": {"Ge": {"valence": 0.0, "conduction": 0.26}, "amorphous SiO₂": {"valence": -3.07, "conduction": 3.29}}, "G₀W₀ from HSE06, in the bulk crystal, on HSE06's scale, with no like correction to the defect's levels": {"known_error": "G₀W₀'s edges aren't shown to be better than the hybrids'.", "Ge": {"valence": -0.51, "conduction": 0.27}}}, "lowest held charges as the Fermi level rises through the gap of Ge": {"HSE06": ["+1", "−1"], "HISS": ["+1", "−1"], "TASK": ["+1", "−1"], "r²SCAN": ["+1", "−1"]}, "charge_transition_levels": [{"charges": "+1/0", "against Ge": {"in the gap": ["HSE06", "HISS", "TASK", "r²SCAN"]}, "in_HSE06": {"both_charges_can_be_the_lowest": false, "mass_weighted_distortion_angstrom_root_u": 1.9, "from the edges of amorphous SiO₂, eV": {"over_valence": 4.21, "under_conduction": 3.26}, "at the fixed atoms of charge +1": {"vertical_level_eV": 0.53}, "at the fixed atoms of charge 0": {"vertical_level_eV": 0.39}, "eV in a cell of twice the area": 0.59}}, {"charges": "+1/−1", "eV": {"HSE06": 0.36, "HISS": 0.59, "r²SCAN": 0.19}, "against Ge": {"in the gap": ["HSE06", "HISS", "TASK", "r²SCAN"]}, "in_HSE06": {"both_charges_can_be_the_lowest": true, "mass_weighted_distortion_angstrom_root_u": 9.0, "note": "The two charges differ in their bonds, so the distortion and any relaxation energy include that rebonding, which may have a barrier.", "from the edges of Ge, eV": {"over_valence": 0.36, "under_conduction": 0.3}, "from the edges of amorphous SiO₂, eV": {"over_valence": 4.11, "under_conduction": 3.36}, "eV in a cell of twice the area": 0.39}}, {"charges": "0/−1", "eV": {"HSE06": 0.27, "HISS": 0.54, "TASK": 0.34, "r²SCAN": 0.16}, "against Ge": {"in the gap": ["HSE06", "HISS", "TASK", "r²SCAN"]}, "in_HSE06": {"both_charges_can_be_the_lowest": false, "mass_weighted_distortion_angstrom_root_u": 9.4, "note": "The two charges differ in their bonds, so the distortion and any relaxation energy include that rebonding, which may have a barrier.", "from the edges of Ge, eV": {"over_valence": 0.27, "under_conduction": 0.4}, "from the edges of amorphous SiO₂, eV": {"over_valence": 4.01, "under_conduction": 3.46}, "eV in a cell of twice the area": 0.19}}], "U = E(q+1) + E(q−1) − 2E(q), in eV, by q": {"0": {"HSE06": -0.2, "TASK": -0.01, "r²SCAN": -0.07}}, "charge_states": [{"charge": "+1", "formation_energy_eV": {"HSE06": 1.22, "HISS": 1.1, "r²SCAN": 1.34}, "in_HSE06": {"net_spin_moment_mu_B": 0, "atoms": [{"atom": "H202", "bonds_angstrom": {"Ge35": 1.667, "Ge44": 1.671}, "bond_angles_degrees": [168.5], "iao_charge": -0.1}, {"atom": "Ge35", "bonds_angstrom": {"H202": 1.667, "Ge43": 2.438, "Ge27": 2.447, "Ge28": 2.449}, "bond_angles_degrees": [98.0, 101.3, 104.2, 115.8, 115.9, 117.2], "iao_charge": 0.18, "iao_charge_in_the_clean_stack": 0.0}, {"atom": "Ge44", "bonds_angstrom": {"H202": 1.671, "Ge52": 2.436, "Ge34": 2.438, "Ge49": 2.448}, "bond_angles_degrees": [97.0, 100.8, 105.9, 115.5, 116.2, 117.0], "iao_charge": 0.18, "iao_charge_in_the_clean_stack": 0.0}], "new_bonds_angstrom": {"Ge35–H202": 1.67, "Ge44–H202": 1.67}, "broken_bonds_angstrom": {"Ge35–Ge44": 3.32}, "largest_move_of_a_host_atom_angstrom": {"within 5 Å": 0.43, "beyond": 0.08}, "localised_orbitals": [{"spin": "both", "filling": 0.0, "share_on_the_near_atoms": 0.56, "largest_shares": {"Ge35": 0.15, "Ge44": 0.15, "H202": 0.1, "Ge45": 0.03}}], "included_correction_for_periodic_images_eV": 0.04, "near_atoms_angstrom": {"H202": [0.01, -0.06, -0.06], "Ge35": [-0.95, 1.01, -0.9], "Ge44": [0.97, -0.9, 1.02], "Ge34": [2.25, -2.15, -0.63], "Ge27": [-2.26, -0.62, -2.17], "Ge49": [-0.72, -2.16, 2.26], "Ge43": [-2.15, 2.23, 0.83], "Ge28": [0.73, 2.25, -2.18], "Ge52": [2.22, 0.79, 2.25], "Ge17": [-0.71, -2.09, -3.33], "Ge26": [0.72, -3.52, -1.95], "Ge41": [-2.13, -3.48, 0.74], "Ge20": [2.14, 0.72, -3.49], "Ge38": [-3.57, -2.05, -0.66], "Ge31": [3.6, -0.66, -2.08], "Ge36": [2.14, 3.58], "Ge47": [3.57, 2.16, 0.74]}}, "change of HSE06's formation energy in a cell of twice the area, eV": 0.01, "higher_forms_without_the_electronic_search": {"r²SCAN": [{"eV_higher": 0.07, "net_spin_moment_mu_B": 0, "new_bonds_angstrom": {"Ge33–H202": 1.65, "Ge41–H202": 1.65}, "broken_bonds_angstrom": {"Ge33–Ge41": 3.3}}, {"eV_higher": 0.1, "net_spin_moment_mu_B": 0, "new_bonds_angstrom": {"Ge41–H202": 1.66, "Ge49–H202": 1.66}, "broken_bonds_angstrom": {"Ge41–Ge49": 3.32}}]}}, {"charge": "0", "formation_energy_eV": {"HSE06": 1.69, "HISS": 1.74, "r²SCAN": 1.57}, "in_HSE06": {"net_spin_moment_mu_B": 1, "atoms": [{"atom": "H202", "bonds_angstrom": {"Ge35": 1.68, "Ge44": 1.693}, "bond_angles_degrees": [174.4], "iao_charge": -0.07}, {"atom": "Ge35", "bonds_angstrom": {"H202": 1.68, "Ge43": 2.411, "Ge27": 2.426, "Ge28": 2.433}, "bond_angles_degrees": [100.9, 101.6, 102.4, 115.3, 116.1, 116.8], "iao_charge": 0.03, "iao_charge_in_the_clean_stack": 0.0}, {"atom": "Ge44", "bonds_angstrom": {"H202": 1.693, "Ge34": 2.404, "Ge52": 2.42, "Ge49": 2.429}, "bond_angles_degrees": [100.1, 100.9, 103.9, 115.4, 116.2, 116.5], "iao_charge": 0.03, "iao_charge_in_the_clean_stack": 0.0}], "new_bonds_angstrom": {"Ge35–H202": 1.68, "Ge44–H202": 1.69}, "broken_bonds_angstrom": {"Ge35–Ge44": 3.37}, "largest_move_of_a_host_atom_angstrom": {"within 5 Å": 0.45}, "hirshfeld_spins": {"Ge35": 0.22}, "hyperfine_couplings_MHz": [{"atom": "Ge35", "isotope": "Ge-73", "isotropic": -104.4, "principal_values": [-131.7, -90.8, -90.7]}, {"atom": "Ge44", "isotope": "Ge-73", "isotropic": -100.5, "principal_values": [-128.6, -86.6, -86.4]}, {"atom": "H202", "isotope": "H-1", "isotropic": -64.5, "principal_values": [-82.5, -82.4, -28.7]}, {"atom": "Ge45", "isotope": "Ge-73", "isotropic": -34.9, "principal_values": [-36.1, -34.8, -33.9]}], "localised_orbitals": [{"eV": 0.42, "spin": "up", "filling": 1.0, "share_on_the_near_atoms": 0.6, "largest_shares": {"Ge44": 0.17, "Ge35": 0.16, "Ge45": 0.03}}], "included_correction_for_periodic_images_eV": 0.0, "near_atoms_angstrom": {"H202": [0.0, 0.0, 0.0], "Ge35": [-0.97, 1.03, -0.91], "Ge44": [0.99, -0.91, 1.03], "Ge34": [2.25, -2.15, -0.6], "Ge27": [-2.28, -0.58, -2.18], "Ge49": [-0.68, -2.17, 2.27], "Ge43": [-2.16, 2.25, 0.8], "Ge28": [0.68, 2.27, -2.19], "Ge52": [2.24, 0.75, 2.27], "Ge17": [-0.73, -2.07, -3.31], "Ge26": [0.72, -3.5, -1.94], "Ge20": [2.12, 0.73, -3.47], "Ge41": [-2.12, -3.47, 0.75], "Ge38": [-3.56, -2.03, -0.67], "Ge31": [3.58, -0.66, -2.06], "Ge36": [2.12, 3.57, -0.66], "Ge47": [3.56, 2.15, 0.75]}}, "change of HSE06's formation energy in a cell of twice the area, eV": 0.13, "higher_forms_without_the_electronic_search": {"r²SCAN": [{"eV_higher": 0.04, "net_spin_moment_mu_B": 1, "new_bonds_angstrom": {"Ge38–H202": 1.69, "Ge41–H202": 1.68}, "broken_bonds_angstrom": {"Ge38–Ge41": 3.36}}, {"eV_higher": 0.25, "net_spin_moment_mu_B": 1, "new_bonds_angstrom": {"Ge26–H202": 1.62}, "broken_bonds_angstrom": {"Ge18–Ge26": 2.88}}, {"net_spin_moment_mu_B": 1, "new_bonds_angstrom": {"Ge44–H202": 1.66}}]}}, {"charge": "−1", "formation_energy_eV": {"HSE06": 1.95, "HISS": 2.28, "r²SCAN": 1.73}, "in_HSE06": {"net_spin_moment_mu_B": 0, "atoms": [{"atom": "H202", "bonds_angstrom": {"Ge44": 1.658}, "iao_charge": -0.17}], "new_bonds_angstrom": {"Ge44–H202": 1.66}, "largest_move_of_a_host_atom_angstrom": {"within 5 Å": 0.55, "beyond": 0.1}, "included_correction_for_periodic_images_eV": 0.03, "near_atoms_angstrom": {"Ge44": [0.41, -0.96, 0.44], "Ge35": [-0.75, 0.86, -0.69], "H202": [-0.53, -1.91, -0.54], "Ge52": [1.99, 0.59, 2.05], "Ge27": [-2.18, -0.57, -2.09], "Ge28": [0.72, 2.22, -2.12], "Ge34": [2.26, -2.12, -0.66], "Ge43": [-2.1, 2.23, 0.81], "Ge49": [-0.72, -2.12, 2.27], "Ge17": [-0.7, -2.09, -3.29], "Ge26": [0.76, -3.53, -1.96], "Ge38": [-3.54, -2.03], "Ge20": [2.16, 0.73, -3.46], "Ge41": [-2.14, -3.48, 0.78], "Ge47": [3.5, 2.1, 0.8], "Ge36": [2.16, 3.56, -0.64], "Ge31": [3.63, -0.67, -2.08]}}, "change of HSE06's formation energy in a cell of twice the area, eV": 0.06, "higher_forms_without_the_electronic_search": {"r²SCAN": [{"eV_higher": 0.03, "net_spin_moment_mu_B": 0, "new_bonds_angstrom": {"Ge49–H202": 1.67}}, {"eV_higher": 0.69, "net_spin_moment_mu_B": 0, "new_bonds_angstrom": {"Ge41–H202": 1.54}, "broken_bonds_angstrom": {"Ge38–Ge41": 3.9}}, {"eV_higher": 0.76, "net_spin_moment_mu_B": 0, "new_bonds_angstrom": {"Ge38–H202": 1.54}, "broken_bonds_angstrom": {"Ge38–Ge41": 3.93}}]}}], "agreement_of_the_functionals": {"formation_energies_of_one_sign": "3 of 3"}, "run_times": ["r²SCAN relaxation in our DFT code, 30 runs (201 to 202 atoms): 65 to 597 s each on 16 vCPUs (AMD EPYC).", "search of the defect's forms with the learned potential PET-MAD, 2 runs (202 atoms): 200 to 366 s each on 16 vCPUs (AMD EPYC, Intel Xeon).", "r²SCAN single point with a search for lower states in our DFT code, 4 runs (201 to 202 atoms): 143 to 303 s each on 16 vCPUs (AMD EPYC, Intel Xeon).", "r²SCAN rough single points on the proposed forms in our DFT code, 8 runs (202 atoms): 120 to 165 s each on 16 vCPUs (AMD EPYC).", "relaxations with a learned potential, and not DFT, 6 runs (202 atoms): 5 to 9 s each on one shared H100.", "HSE06 relaxation in our DFT code, 4 runs (201 to 202 atoms): 310 to 411 s each on 16 vCPUs (AMD EPYC, Intel Xeon).", "HSE06 single point with a search for lower states in our DFT code (201 atoms): 45 s on one H200.", "HSE06 relaxation in our DFT code, 2 runs (202 atoms): 1,088 to 1,435 s each on 32 vCPUs (Intel Xeon).", "HSE06 single point with a search for lower states in our DFT code, 5 runs (202 atoms): 843 to 1,531 s each on 32 vCPUs (AMD EPYC, Intel Xeon).", "HISS single point with a search for lower states in our DFT code, 3 runs (202 atoms): 913 to 1,015 s each on 32 vCPUs (AMD EPYC, Intel Xeon).", "HISS single point with a search for lower states in our DFT code (201 atoms): 64 s on one H200.", "TASK single point with a search for lower states in our DFT code, 4 runs (201 to 202 atoms): 155 to 492 s each on 16 vCPUs (AMD EPYC, Intel Xeon).", "HSE06 relaxation in our DFT code, 4 runs (402 to 403 atoms): 650 to 1,641 s each on 60 vCPUs (AMD EPYC)."]}